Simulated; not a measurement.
{"formula": "Hf2NbRu5B2", "space_group": "P4/mbm", "property": "Mössbauer parameters", "of": {"nucleus": "99Ru"}, "method": {"name": "r²SCAN", "program": "dft", "known_error": "In our tests its isomer shifts missed 11 measured ones by 0.06 mm/s on average, of a range of 1.9."}, "notes": ["The parameters are for atoms at rest. Velocities are for the γ ray of 89.4 keV. The coupling is eQVzz, for the excited level's tabulated quadrupole moment Q of +231 mb (Stone, IAEA, INDC(NDS)-0833, 2021). A site's number counts its element's sites in the structure's order.", "The isomer shift is against Ru metal, from the density at the nucleus by a straight line that is fitted to the measured shifts of 11 sites. Four of those are complex ions, which we calculated in salts of our own choice. We haven't compared this nucleus's calculated couplings with measured ones.", "Spin–orbit coupling is left out, which can move the gradients at and beside Hf. In our tests it moved some heavy elements' by next to nothing, and Bi's in Bi₂Se₃ by over half.", "Where the asymmetry is near 1, the signs and Vzz's axis say little."], "caution": "Some of these results are doubtful; see the notes after them.", "values": {"sites": {"Ru1": {"isomer_shift_mm_per_s": -0.13, "quadrupole_coupling_mm_per_s": 0.6, "Vzz_1e21_V_per_m2": 7.8, "asymmetry": 0.84, "Vzz_axis": "along c"}, "Ru2": {"isomer_shift_mm_per_s": -0.14, "quadrupole_coupling_mm_per_s": 0.24, "Vzz_1e21_V_per_m2": 3.07, "asymmetry": 0.98}}, "mean_isomer_shift_mm_per_s": -0.14}, "structure": {"cell": {"a": 9.407, "c": 3.087}, "sites": [["Hf", "4g", 0.1756, 0.6756, 0], ["Nb", "2a", 0, 0, 0], ["Ru", "2c", 0, 0.5, 0.5], ["Ru", "8j", 0.0706, 0.2178, 0.5], ["B", "4g", 0.3788, 0.8788, 0]], "relaxed_in": "r²SCAN", "starting_structure": "a calculated one from the Alexandria database"}, "ground_state": {"method": "r²SCAN", "program": "dft", "energy_above_hull_meV_per_atom": 0, "magnetic_order": "none"}, "notes_on_the_results": {"notes": ["At Ru2, a coarser mesh of k-points changes the quadrupole coupling by 0.02 mm/s.", "At Ru2 the asymmetry is so near 1 that the quadrupole coupling and Vzz have no sign.", "By Löwdin's projections, Ru1's d orbitals hold 7.26 electrons, and dxy + dx²−y² − (dxz + dyz)/2 − dz² is +0.12, with z along the axis of Vzz; Ru2's d orbitals hold 7.29 electrons, and dxy + dx²−y² − (dxz + dyz)/2 − dz² is +0.05, with z along the axis of Vzz. These counts move charge from anions to cations, so they compare only between sites with like neighbours, and to about 0.03 electron. A positive imbalance makes Vzz more positive, but uneven p orbitals, which aren't counted, often outweigh it."]}, "run_times": {"this_property": ["r²SCAN single point with electric field gradients, 2 runs (20 atoms): 14 s (700 k-points) and 15 s (324 k-points) on 16 vCPUs (AMD EPYC).", "r²SCAN single point (20 atoms, 324 k-points): 29 s on 16 vCPUs (Intel Xeon).", "Together these used 15 vCPU-minutes."]}}